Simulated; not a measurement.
{"formula": "Ca3BiN", "space_group": "Pm-3m", "property": "infrared spectrum", "method": {"name": "r²SCAN, from the harmonic vibrations at Γ and the Born charges", "program": "dft", "known_error": "In our tests of r²SCAN on 200 measured infrared and Raman lines of 41 crystals, half of the frequencies were within 1.6% and nine in ten within 7%, soft ones worst, but no intensity was compared with a measurement."}, "notes": ["By symmetry, the optical modes are 3T1u, seen in infrared spectra alone; and T2u, seen in neither.", "The lines are at their harmonic, transverse frequencies. Stability away from Γ wasn't calculated. Intensities are areas, averaged over directions and for a mole of the formula as it's written. A relative one has the largest as 100, and is null where symmetry forbids the line. Only the main shares of the kinetic energy are given. A line with no motion named may still stretch bonds.", "The remaining notes are on the crystal's structure and ground state.", "The ground state's two gaps alone don't show whether spin–orbit coupling has inverted the bands.", "Without spin–orbit coupling, the gap in r²SCAN of a compound of Pb, Bi or Po can be far wider than the real one, as it is in PbTe and Bi₂Te₃.", "With spin–orbit coupling a gap in r²SCAN is usually too narrow, unless the bands are inverted, so it needn't be nearer the real one than the gap without."], "caution": "Some of these results are doubtful; see the notes after them.", "values": {"infrared_active_lines": 3, "strongest_line_cm-1": 306, "its_intensity_km_per_mol": 4637, "total_intensity_km_per_mol": 5180, "highest_polar_longitudinal_frequency_cm-1": 409, "lines": [{"frequency_cm-1": 104, "symmetry": "T1u", "relative_intensity": 12, "raman_active": false, "kinetic_energy": "Ca 58%, Bi 39%"}, {"frequency_cm-1": 151, "symmetry": "T2u", "relative_intensity": null, "raman_active": false, "kinetic_energy": "Ca 100%"}, {"frequency_cm-1": 245, "symmetry": "T1u", "relative_intensity": 0, "raman_active": false, "kinetic_energy": "Ca 100%"}, {"frequency_cm-1": 306, "symmetry": "T1u", "relative_intensity": 100, "raman_active": false, "kinetic_energy": "N 93%", "motion": "stretches Ca–N"}]}, "structure": {"cell": {"a": 4.885}, "sites": [["Ca", "3c", 0, 0.5, 0.5], ["Bi", "1a", 0, 0, 0], ["N", "1b", 0.5, 0.5, 0.5]], "relaxed_in": "r²SCAN", "starting_structure": "a measured one from the Crystallography Open Database"}, "ground_state": {"method": "r²SCAN", "program": "dft", "energy_above_hull_meV_per_atom": 0, "magnetic_order": "none"}, "notes_on_the_results": {"notes": ["The Born charges, as means over directions and each element's atoms, are 2.42 for Ca, −3.00 for Bi and −4.25 for N. A flat surface's strongest phonon polariton, at which the permittivity is −1, lies at 400 cm⁻¹.", "Spin–orbit coupling may invert the bands, and these values, which leave it out, could then be far off."]}, "run_times": {"this_property": ["r²SCAN DFPT Γ-point phonons, permittivity and Born charges with their ground state (5 atoms, 500 k-points, 1,152-point k-mesh for the field's response in a reduced basis): 2.9 min on 16 vCPUs (Intel Xeon)."]}}